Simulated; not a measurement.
{"formula": "Ag3CuS2", "space_group": "I4_1/amd", "property": "large polarons", "method": {"name": "r²SCAN, by Fröhlich's model and Feynman's solution of it, from the band masses, the Born charges and the vibrations at Γ", "program": "dft", "known_error": "In our tests on six simple semiconductors and halides, the electrons' coupling lay within 20% of the value that follows from measurements in five (listed by Devreese, arXiv:cond-mat/0004497) and was half of it in CuCl (whose measured phonon we took from memory), and holes, edges of d or f bands and compounds of Pb, Bi or Po weren't tested."}, "notes": ["The remaining notes are on the crystal's structure and ground state.", "A real form can lie above another if it is made at high pressure or temperature. DFT can also misrank two forms, as r²SCAN puts rutile above anatase, and hcp Co above bcc.", "r²SCAN puts Cu's and Ag's filled d levels too high, so such a compound's gap is typically 0.6 to 1.1 eV too narrow, and can close."], "caution": "The crystal's structure or ground state is in some doubt; see the notes after the results.", "values": {"electron_frohlich_coupling": null, "electron_polaron_binding_meV": null, "electron_polaron_mass_m_e": null, "hole_frohlich_coupling": null, "hole_polaron_binding_meV": null, "hole_polaron_mass_m_e": null, "mean_longitudinal_polar_phonon_meV": null}, "structure": {"origin_choice": 2, "cell": {"a": 8.537, "c": 12.064}, "sites": [["Ag", "8c", 0, 0, 0], ["Ag", "16g", 0.3153, 0.5653, 0.875], ["Cu", "8e", 0, 0.25, 0.2245], ["S", "16h", 0, -0.0023, 0.2131]], "relaxed_in": "r²SCAN", "starting_structure": "a measured one from the Crystallography Open Database"}, "ground_state": {"method": "r²SCAN", "program": "dft", "energy_above_hull_meV_per_atom": 31, "magnetic_order": "none"}, "notes_on_the_results": {"notes": ["A vibration at Γ is imaginary, at 25i cm⁻¹, so the crystal would distort. That vibration's kinetic energy is 98% Ag. The model can't be solved with that vibration. ε∞, which doesn't depend on the vibrations, is 9.86.", "The remaining notes are on the crystal's structure and ground state.", "Another structure of this formula, one from the Materials Project in space group I4_1/a, lies 19 meV per atom below the crystal."]}, "run_times": {"this_property": ["r²SCAN DFPT Γ-point phonons, permittivity and Born charges with their ground state (24 atoms, 5×5×5 k-mesh, further k-points of its own for the field's response): 2.8 min on 16 vCPUs (AMD EPYC).", "r²SCAN DFPT Γ-point phonons with their ground state (24 atoms, 7×7×7 k-mesh): 8.3 min on 16 vCPUs (Intel Xeon).", "r²SCAN single point with band energies (24 atoms, 75 k-points, bands at 49 k-points): 10 s on 16 vCPUs (AMD EPYC).", "Together these used 3.0 vCPU-hours."]}}